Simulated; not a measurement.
{"formula": "HfS2", "space_group": "R-3m", "property": "relaxed structure and formation energy", "method": {"name": "r²SCAN+rVV10", "program": "dft", "known_error": "On layered crystals in our tests, it missed measured formation enthalpies by 0.08 eV per atom and volumes by 1.9% on average. Its competing phases and elements may have used any of our builds. Put on one zero, their energies agreed within 0.13 meV per atom in nine of ten, but about one magnetic run in fifty ended in another state."}, "notes": ["A learned potential took the relaxation's first steps, and DFT finished it. No distortion of lower symmetry was looked for, except any that an order of spins or orbitals brings, so the crystal may be unstable against one.", "The values with spin–orbit coupling rest on a further run, with no atom moved. All the others leave it out.", "The hull is built from a list of measured and predicted phases of these elements, in the same method. Most of those were relaxed by a learned potential and then loosely by DFT, which in a few left the potential's cell as it was.", "In our tests the cohesive energies of 22 transition metals missed by 0.4 eV per atom on average, and a compound carries its elements' errors in proportion.", "A label such as S1 counts that element's sites, in the structure's order.", "The formation energy is relative to hcp Hf and orthorhombic S₈.", "The gap in r²SCAN+rVV10 is typically 20 to 30% too narrow, by our tests."], "values": {"formation_energy_eV_per_atom": -1.803, "energy_above_hull_meV_per_atom": 0, "cohesive_energy_eV_per_atom": 6.08, "band_gap_eV": 1.29, "gap_is_direct": false, "least_direct_gap_eV": 2.18, "density_g_per_cm3": 5.94, "volume_Å3_per_atom": 22.63, "magnetic_order": "none", "formation_energy_with_spin_orbit_eV_per_atom": -1.8, "band_gap_with_spin_orbit_eV": 1.29, "least_direct_gap_with_spin_orbit_eV": 2.18, "dimensions_of_bonding": 2, "is_polar": false, "nearest_neighbours_Å": {"Hf–S": 2.54}, "neighbours": {"Hf": "6 S at 2.54 Å [HfS₆ octahedron]", "S1": "3 Hf at 2.54 Å", "S2": "3 Hf at 2.54 Å"}, "shortest_distances_of_other_pairs_Å": {"Hf–Hf": 3.63}, "lowest_mixture_of_other_formulas": [{"formula": "Hf13S24", "space_group": "P-1", "share_of_atoms": 0.822, "formation_energy_eV_per_atom": -1.789, "structure_is_by_analogy": true}, {"formula": "HfS3", "space_group": "P2_1/m", "share_of_atoms": 0.178, "formation_energy_eV_per_atom": -1.393, "structure_is_from": "the Materials Project"}], "energy_above_that_mixture_meV_per_atom": -84}, "measured": ["Measured on HfS2 (C6): band gap 1.96 eV (indirect).", "Measured on HfS2 (CdI2-type layered hexagonal, P-3m1): band gap 2.01 eV (single crystal, 300 K, optical absorption).", "Measured on HfS2 (1T layered, P-3m1): band gap 2.0 eV.", "Measured on HfS2 (hexagonal, P-3m1): density 6 g/cm³.", "Measured on HfS2 (P-3m1): density 6.18 g/cm³ (pycnometry)."], "structure": {"cell": {"a": 3.632, "c": 35.655}, "sites": [["Hf", "6c", 0, 0, 0.0824], ["S", "6c", 0, 0, 0.2106], ["S", "6c", 0, 0, 0.3755]], "relaxed_in": "r²SCAN+rVV10", "before_relaxation": {"source": "a calculated one from the Alexandria database", "space_group": "R-3m", "cell": {"a": 3.646, "c": 40.286}, "sites": [["Hf", "6c", 0, 0, 0.0827], ["S", "6c", 0, 0, 0.2148], ["S", "6c", 0, 0, 0.3801]]}}, "notes_on_the_results": {"notes": ["Through its 6 S, Hf shares edges with 6 Hf.", "The strongest bonds, judged by their lengths, form layers, and the shortest contact between those is S–S at 3.66 Å.", "Another structure of this formula, in space group P-3m1, lies 3 meV per atom below the crystal, which counts as a tie, and has nearly the same volume.", "No moments survive from a start with parallel spins.", "The band gap is indirect, from a point near k = (0.06, 0.06, 0) to the zone-boundary point k = (0.5, 0, 0.5). The least direct gap lies at a point near k = (0.17, 0, 0.05). Here k is in the reciprocal axes of the conventional cell."]}, "run_times": {"relaxation_and_ground_state": ["The learned potential PET-MAD, first guess at the structure, which DFT may not use (6 atoms): 11 s on 4 vCPUs (AMD EPYC).", "r²SCAN+rVV10 single point, 2 runs (6 atoms): 6 s (64 k-points) and 9 s (100 k-points, spin-polarised) on 4 vCPUs (AMD EPYC).", "r²SCAN+rVV10 relaxation (6 atoms, 100 k-points, 7 steps): 9 s on 4 vCPUs (AMD EPYC).", "r²SCAN+rVV10 relaxation (6 atoms, 338 k-points, 2 steps): 6 s on 16 vCPUs (AMD EPYC).", "r²SCAN+rVV10 single point with band energies, 3 runs (6 atoms, 100 k-points): from 6 s (bands at 53 k-points) to 7 s (bands at 19 k-points) on 4 vCPUs (AMD EPYC), summing to 20 s.", "r²SCAN+rVV10+SOC single point with band energies (6 atoms, 64 k-points, bands at 9 k-points): 8 s on 4 vCPUs (AMD EPYC).", "Together these used 5.8 vCPU-minutes."]}}